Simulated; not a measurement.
{"property": "capture of carriers at a defect's level", "host": "α-Al₂O₃", "formula": "Al2O3", "space_group": "R-3c", "defect": "Si on a site of Al next to an interstitial H", "symbol": "Si_Al–H_i", "level": "(0/-1)", "series": ["Capture at the levels of Si_Al–H_i in α-Al₂O₃", "Capture at the (0/-1) level of Si_Al in α-Al₂O₃, alone and with a neighbouring defect", "Capture at the (0/-1) level of H_i in α-Al₂O₃, alone and with a neighbouring defect"], "method": "Every value is calculated by DFT, and not measured, in our plane-wave PAW DFT code. Each is under its method's name: the screened hybrid HSE06; DD-r²SCAN, which is r²SCAN with a share of 1/ε∞ = 0.322 of unscreened exact exchange; the middle-range hybrid HISS; or plain r²SCAN, whose gap is too narrow. The cell has 190 sites, on r²SCAN's lattice, with one mean-value k-point and smooth cutoffs centred on 510 eV (HSE06 and HISS) and 540 eV (DD-r²SCAN and r²SCAN). Each charge's start came from a search of many sites, shapes and spins in r²SCAN and HSE06, on an earlier build. HSE06 relaxed those starts. To find two states that a downhill path joins, one charge's structure is then given the other charge and relaxed. Each method relaxed both states at those spins, and followed each along the line through the minima, with closed shells kept unpolarised. Lower electronic states were searched for at both minima's structures, and not at the other points. The points take a looser SCF tolerance than the default, which moved a test's energy by under 0.2 meV. Where the carrier leaves its orbital on the defect, the difference of the two curves is extended as a straight line. Levels have Kumagai and Oba's correction (Phys. Rev. B 89, 195205), and count from that method's own band edges. The ions beyond the cell are added, as a second vibration that a point charge displaces, to the relaxation energies, Huang–Rhys factors, light, barriers and cross-sections. Cross-sections follow Alkauskas, Yan and Van de Walle (Phys. Rev. B 90, 075202), on each method's anharmonic curves. All take HSE06's electron–phonon coupling with the bands within 26 meV of the edge, uncorrected for the cell's charge, and a point charge's Sommerfeld factor at HSE06's harmonic mean mass. That analysis is by our own code. There is no spin–orbit coupling, dispersion term, vibrational entropy or narrowing of the gap by vibrations.", "lab_check": {"result": "This kind missed most of the marks that were set before it was compared with measurements. Only its levels passed. The figures are HSE06's, mostly for Si, Ge and GaN, and no gate oxide or silicon nitride was checked.", "levels": "Passed in HSE06 and DD-r²SCAN, and missed in the other two. 55 of 57 were found, and missed by 0.13 eV on average (10% of the gap), and by up to 0.67. DD-r²SCAN's missed by 0.13, HISS's by 0.18 and r²SCAN's by 0.28. Differences within a host missed by 0.14 eV, which is 90% of their mean size, though those over 0.2 eV had the right sign in 93% of pairs. The only three in oxides (Ga₂O₃ and ZnO) were all about 0.4 eV too shallow (34 to 71% of their depth). HSE06's gaps of GaN and AlN are 8% too narrow, and the other hybrids' 5 to 16% too wide. Oxides' gaps may be further off.", "relaxation_energies": "Missed. 20 were too large by 0.17 eV on average (53% of the measured mean), as an offset and not a factor, and the other hybrids' were larger still. In GaN about 0.07 eV of that comes from how the measured ones are defined. Changes within a host were good to 28%, and those over 0.1 eV had the right sign in 96% of pairs. Ten phonon energies were 37% too low, largely as they leave out the ions beyond the cell.", "light": "Missed. All 16 energies were too low, by 0.45 eV on average (17%; DD-r²SCAN's missed by 12% and HISS's by 11%) and by up to 1.3 in ZnO, though changes over 0.2 eV within a host all had the right sign. Ten widths in GaN were within 11% on average, but their order was unreliable.", "cross_sections": "Missed badly. 30 of 44 got a value. The 16 that release under three times their relaxation energy were off by a median factor of 10, and by up to 10⁵. The other 14 were off by a median factor of about 6,000, and by up to 10¹⁰ or more, nearly all too low, as were all 7 at attractive centres.", "barriers": "Missed. The cross-sections' own had a value for only 11, which missed by 0.02 eV on average, or as much as their size. Of the 16 classical barriers on the curves, 8 were under 0.1 eV, and the rest were 0.12 to 2.3 eV. So a high barrier or a small cross-section here doesn't show that the real capture is slow."}, "known_error": "A random sample, of 69 levels of 25 defects, was repeated in HSE06 in a cell about twice as large, at one k-point. In gaps over 2 eV the levels moved by 0.3% of the gap on average, the relaxation energies by 1.5% of their mean and the barriers by 5% of theirs. In narrower gaps those were 1.3%, 7% and 27%, the last mostly in a few cases. Cross-sections typically moved under twofold, but at worst by over 10⁵ (in Ge). By the later, fuller set of those repeats, about one in nine distances between the minima, and one in seven Huang–Rhys factors, moved by 10% or more. Searching 26 crossings in all coordinates changed their barriers by about 20% of their mean, and lowered 5 by over 0.1 eV. In a small cell, VASP's HSE06 repeated 172 sums of the two relaxation energies to 0.3% of their mean in the wider gaps, and to 0.5% in the narrower. In one more it ended in another electronic state, and was 55% higher. A barrier that rests on an extended curve is rough. Searching 61 defects again, with three times the random moves, found a lower state at 7 of their 183 stable charges (4%).", "definitions": "Q is the mass-weighted distance along the straight line from the higher charge's minimum (x = 0) to the lower's (x = 1). A charge's relaxation energy is its energy at the other's structure above its own minimum. Its phonon energy is from the cell's curvature along Q about that minimum, and its Huang–Rhys factor counts the phonons in its relaxation. A barrier on the curves is the least classical energy at which the two states meet, with the carrier at its band's edge. Tunnelling or a crossing off the line can make a real activation energy far lower, and a repulsive centre's field adds to it. Marcus's is (released − λ)²/4λ, for the mean relaxation energy λ, where the two are within twofold. A capture is inverted if it releases more than the final charge's relaxation energy. Light's energies are vertical ones, between the level and that band's edge. They're given where they lie in the gap and both charges keep the carrier on the defect, and don't show that it glows. A width is at half height, for a Gaussian. It takes one vibration along the line for all those in the cell, and so is narrower than they would give wherever soft and stiff ones both take part. A cross-section is for direct capture by many phonons alone, into one final structure, and is the coefficient over √(3kT/m), with the density-of-states mass. It leaves out capture through excited or hydrogen-like states, other vibrations, Auger capture and light, so a real one can be far larger. The carrier is taken to be in its band, though many oxides trap holes by themselves. A host's atom between the sites, with an empty site beside it, has sometimes just swung aside by about 1 Å, with its bonds whole. A small v is a vacancy.", "band_gap_eV": {"HSE06": 8.11, "DD-r²SCAN": 10.15, "HISS": 9.45, "r²SCAN": 7.15}, "level_above_valence_band_eV": {"HSE06": 6.45, "DD-r²SCAN": 7.48, "HISS": 7.16, "r²SCAN": 5.61}, "distance_between_the_minima_u½Å": {"HSE06": 1.63, "DD-r²SCAN": 1.58, "HISS": 1.58, "r²SCAN": 1.64}, "longest_move_of_an_atom_Å": {"HSE06": 0.15, "DD-r²SCAN": 0.16, "HISS": 0.16, "r²SCAN": 0.14}, "part_of_each_relaxation_energy_from_ions_beyond_the_cell_eV": 0.39, "states": [{"charge": 0, "net_spin_μB": 0, "structure_in_HSE06": "One H lies between the sites, with 1 Si at 1.41 Å, 1 Al at 1.80 Å and 6 O at 2.04 to 2.11 Å. One Si lies 0.60 Å from a 6-fold site of Al, with 1 H at 1.41 Å and 3 O at 1.70 Å. Those two atoms are 1.41 Å apart.", "relaxation_energy_eV": {"HSE06": 1.77, "DD-r²SCAN": 1.9, "HISS": 1.91, "r²SCAN": 1.71}, "phonon_energy_meV": {"HSE06": 68, "DD-r²SCAN": 73, "HISS": 74, "r²SCAN": 67}, "Huang_Rhys_factor": {"HSE06": 24.0, "DD-r²SCAN": 24.0, "HISS": 24.0, "r²SCAN": 23.0}}, {"charge": -1, "net_spin_μB": 1, "structure_in_HSE06": "One H lies between the sites, with 1 Si at 1.41 Å, 1 Al at 1.77 Å and 3 O at 2.04 Å. One Si lies 0.62 Å from a 6-fold site of Al, with 1 H at 1.41 Å and 3 O at 1.80 Å. Those two atoms are 1.41 Å apart.", "relaxation_is_a_rough_one_from_an_extended_curve_in": "r²SCAN", "relaxation_energy_eV": {"HSE06": 1.76, "DD-r²SCAN": 1.99, "HISS": 1.99, "r²SCAN": 1.73}, "phonon_energy_meV": {"HSE06": 67, "DD-r²SCAN": 73, "HISS": 73, "r²SCAN": 66}, "Huang_Rhys_factor": {"HSE06": 24.0, "DD-r²SCAN": 26.0, "HISS": 26.0, "r²SCAN": 24.0}}], "electron_capture": {"reaction": "Si_Al–H_i(0) + e⁻ → Si_Al–H_i(-1)", "centre": "neutral", "energy_released_eV": {"HSE06": 1.66, "DD-r²SCAN": 2.67, "HISS": 2.29, "r²SCAN": 1.54}, "barrier_rests_on_an_extended_curve_in": "DD-r²SCAN, HISS and r²SCAN", "barrier_on_the_curves_eV": {"HSE06": 0.0, "DD-r²SCAN": 0.06, "HISS": 0.01, "r²SCAN": 0.01}, "Marcus's_barrier_eV": {"HSE06": 0.0, "DD-r²SCAN": 0.07, "HISS": 0.01, "r²SCAN": 0.0}, "emitted_light_eV": {"DD-r²SCAN": 0.67, "HISS": 0.29}, "absorbed_light_that_frees_the_carrier_eV": {"HSE06": 3.43, "DD-r²SCAN": 4.57, "HISS": 4.2, "r²SCAN": 3.26}, "direct_multiphonon_cross_section_at_300_K_cm²": {"HSE06": 6.7e-14, "DD-r²SCAN": 2e-14, "HISS": 4.9e-14, "r²SCAN": 5.8e-14}, "its_range_among_the_hybrids_in_decades": 0.5, "in_HSE06": {"coupling_eV_per_u½Å": 0.17, "coupling_taken_at": "Si_Al–H_i(-1)", "Sommerfeld_factor_at_300_K": 1.0, "coefficient_at_300_K_cm³_per_s": 1.3e-06, "cross_section_cm²": {"150 K": 1e-13, "450 K": 5e-14}, "its_activation_energy_near_300_K_eV": -0.02}}, "hole_capture": {"reaction": "Si_Al–H_i(-1) + h⁺ → Si_Al–H_i(0)", "centre": "attractive", "energy_released_eV": {"HSE06": 6.45, "DD-r²SCAN": 7.48, "HISS": 7.16, "r²SCAN": 5.61}, "barrier_on_the_curves_eV": {"HSE06": "over 2.5", "DD-r²SCAN": "over 2.5", "HISS": "over 2.5", "r²SCAN": "over 2.5"}, "Marcus's_barrier_eV": {"HSE06": "over 2.5", "DD-r²SCAN": "over 2.5", "HISS": "over 2.5", "r²SCAN": 2.2}, "emitted_light_eV": {"HSE06": 4.68, "DD-r²SCAN": 5.58, "HISS": 5.25, "r²SCAN": 3.9}, "its_width_at_0_K_eV": {"HSE06": 0.83, "DD-r²SCAN": 0.88, "HISS": 0.88, "r²SCAN": 0.81}, "absorbed_light_that_frees_the_carrier_eV": {"DD-r²SCAN": 9.47, "HISS": 9.15}, "doubts_on_the_cross_section": "In HSE06 the capture releases over three times its relaxation energy, where one vibration gives far too little, and other routes usually take over. An attractive centre often captures much faster through its hydrogen-like states.", "direct_multiphonon_cross_section_at_300_K_cm²": {"HSE06": "under 1e-24", "DD-r²SCAN": "under 1e-24", "HISS": "under 1e-24", "r²SCAN": "under 1e-24"}, "in_HSE06": {"coupling_eV_per_u½Å": 0.015, "coupling_taken_at": "Si_Al–H_i(0)", "Sommerfeld_factor_at_300_K": 15.0}}, "agreement_between_methods": {"the_level_lies": {"in the gap's upper half": "HSE06, DD-r²SCAN, HISS and r²SCAN"}, "the_lower_barrier_on_the_curves_is": {"the electron's": "HSE06, DD-r²SCAN, HISS and r²SCAN"}, "the_electron's_capture_is": {"not inverted": "HSE06 and r²SCAN", "inverted": "DD-r²SCAN and HISS"}, "the_hole's_capture_is": {"inverted": "HSE06, DD-r²SCAN, HISS and r²SCAN"}, "range_of_λ_among_the_hybrids_as_percent_of_its_mean": 10}, "atoms_in_HSE06": {"orbital_that_takes_the_carrier": "By Löwdin's projections at x = 0.5 and one k-point, which can make like atoms differ, it has 58% on Si1 (mostly s), 6% on O1 (mostly p), 6% on O3 (mostly p) and 6% on O2 (mostly p), and 1% on the half of the atoms that is furthest from the defect.", "bonds_and_near_distances_that_change_most_Å_from_0_to_-1": ["O1–Al4 2.103 → 1.956", "O3–Al2 2.103 → 1.956", "Al3–O2 2.103 → 1.956", "O1–Si1 1.698 → 1.801", "O3–Si1 1.698 → 1.801", "O2–Si1 1.698 → 1.801"], "columns": "atom | place at x = 0, in Å from the defect's middle | move to x = 1, in Å | moments at x = 0 and 1, in μB | Bader charges likewise", "nearest_atoms": ["H1 | 0.00 0.00 -0.70 | 0.00 0.00 -0.03 | 0.00 0.01 | -0.77 -0.78", "Si1 | 0.00 0.00 0.70 | 0.00 0.00 -0.03 | 0.00 0.48 | 3.18 2.46", "O1 | 0.91 1.43 0.56 | 0.08 0.07 -0.11 | 0.00 0.07 | -1.72 -1.73", "O2 | -1.69 0.07 0.56 | -0.09 0.03 -0.11 | 0.00 0.07 | -1.72 -1.73", "O3 | 0.79 -1.50 0.56 | 0.02 -0.10 -0.11 | 0.00 0.07 | -1.72 -1.73", "Al1 | 0.00 0.00 -2.50 | 0.00 0.00 0.00 | 0.00 0.00 | 2.59 2.58", "O4 | -0.96 -1.46 -1.75 | -0.01 0.00 -0.01 | 0.00 0.00 | -1.72 -1.72", "O5 | -0.79 1.56 -1.75 | 0.00 0.01 -0.01 | 0.00 0.00 | -1.72 -1.72", "O6 | 1.75 -0.10 -1.75 | 0.01 0.00 -0.01 | 0.00 0.00 | -1.72 -1.72", "O7 | 1.49 0.00 2.64 | 0.08 0.03 0.11 | 0.00 0.05 | -1.69 -1.70", "Al2 | -0.02 -2.80 -0.88 | 0.02 0.01 0.01 | 0.00 0.01 | 2.59 2.59", "Al3 | -2.42 1.42 -0.88 | 0.00 -0.02 0.01 | 0.00 0.00 | 2.59 2.59", "Al4 | 2.44 1.39 -0.88 | -0.02 0.01 0.01 | 0.00 0.01 | 2.59 2.59"]}, "curves_in_HSE06": {"columns": "x | Q in u½Å | the cell's energy in eV above its own minimum, of Si_Al–H_i(0) | of Si_Al–H_i(-1). Brackets mark a point that the curve leaves out, as one charge's electrons are changing their state there or before it, and a dash one that wasn't obtained.", "points": ["-1.24 | -2.03 | 2.617 | –", "-0.93 | -1.52 | 1.414 | –", "-0.62 | -1.01 | 0.613 | (2.681)", "-0.31 | -0.51 | 0.150 | (2.088)", "0.00 | 0.00 | 0.000 | 1.368", "0.25 | 0.41 | 0.091 | 0.792", "0.50 | 0.82 | 0.358 | 0.355", "0.75 | 1.23 | 0.788 | 0.089", "1.00 | 1.63 | 1.374 | 0.000", "1.31 | 2.15 | 2.317 | 0.139", "1.65 | 2.70 | 3.579 | 0.599", "2.00 | 3.26 | 5.121 | 1.400", "2.36 | 3.86 | 7.000 | 2.603"]}, "host_crystal": {"primitive_cell_Å": ["-4.7596 0.0000 0.0000", "2.3798 -4.1219 0.0000", "-2.3798 1.3740 4.3321"], "supercell_matrix": [[-2, -3, -1], [0, 2, -1], [3, 0, -1]], "nearest_image_Å": 12.7, "means_over_directions_in_r²SCAN": {"optical_permittivity": 3.1, "static_permittivity": 10.1, "mean_longitudinal_optical_phonon_meV": 108}, "masses_of_one_band_and_valley_in_HSE06": {"electron": {"density_of_states": 0.38, "harmonic_mean": 0.38}, "hole": {"density_of_states": 2.1, "harmonic_mean": 0.9}}}, "run_times": ["HSE06 relaxation and search for lower electronic states in our DFT code, 3 runs (191 atoms): 21 s each on one H100.", "HSE06 in our DFT code: both charges' relaxations, the points of both curves, and the searches for lower electronic states (191 atoms): 131 s on one H100.", "HSE06 relaxation of the perfect supercell, and band edges in the primitive cell, in our DFT code (190 atoms): 22 s on one H200.", "HSE06 electron–phonon couplings with the band edges in our DFT code (191 atoms): 113 s on one H100.", "DD-r²SCAN in our DFT code: both charges' relaxations, the points of both curves, and the searches for lower electronic states (191 atoms): 180 s on one H100.", "DD-r²SCAN relaxation of the perfect supercell, and band edges in the primitive cell, in our DFT code (190 atoms): 14 s on one H200.", "HISS in our DFT code: both charges' relaxations, the points of both curves, and the searches for lower electronic states (191 atoms): 175 s on one H100.", "HISS relaxation of the perfect supercell, and band edges in the primitive cell, in our DFT code (190 atoms): 28 s on one H200.", "r²SCAN in our DFT code: both charges' relaxations, the points of both curves, and the searches for lower electronic states (191 atoms): 561 s on 32 vCPUs (AMD EPYC 9755).", "r²SCAN relaxation of the perfect supercell, and band edges in the primitive cell, in our DFT code (190 atoms): 12 s on 32 vCPUs (AMD EPYC)."]}